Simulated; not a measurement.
{"formula": "Y3Rh6Si5", "space_group": "Pmmn", "property": "Bader charges", "method": {"name": "r²SCAN, with Bader's analysis of the density", "program": "our DFT code", "known_error": "In our tests on over 100 crystals, our DFT code's and VASP's mean charges of an element differed by 0.01 e in the median, and by about 0.3 e at most, in perchlorates, where our DFT code's match a calculation with all the electrons."}, "notes": ["Sites are numbered by element in the order of the structure's list, and are given only where an element's atoms differ by 0.05 e or more.", "A Bader charge is not an oxidation state: in a salt it's usually smaller, and in an alloy it also counts how the atoms share the space.", "Our own script averages the atoms' charges, and gives any maximum of the density on a bond between two like atoms of a non-metal or metalloid to those atoms.", "Electrons between the atoms, as in an electride, count as an atom's unless the density has a maximum there."], "structure": {"origin_choice": 2, "cell": {"a": 3.971, "b": 12.292, "c": 9.625}, "sites": [["Y", "2a", 0.25, 0.25, 0.2441], ["Y", "4e", 0.25, 0.5918, 0.2461], ["Rh", "2b", 0.25, 0.75, 0.0111], ["Rh", "2b", 0.25, 0.75, 0.5207], ["Rh", "4e", 0.25, 0.0813, 0.4905], ["Rh", "4e", 0.25, 0.5481, 0.8993], ["Si", "2a", 0.25, 0.25, 0.6089], ["Si", "4e", 0.25, 0.1297, 0.9874], ["Si", "4e", 0.25, 0.5763, 0.6488]], "relaxed_in": "r²SCAN", "starting_structure": "a calculated one from the Alexandria database"}, "values": {"mean_charges_e": {"Y": 1.77, "Rh": -1.1, "Si": 0.26}, "charges_of_unlike_sites_e": {"Rh1": -1.13, "Rh2": -1.12, "Rh3": -1.06, "Rh4": -1.12, "Si1": 0.16, "Si2": 0.24, "Si3": 0.33}, "mean_basin_volumes_Å3": {"Y": 14.5, "Rh": 19.6, "Si": 14.7}}, "ground_state": {"method": "r²SCAN", "program": "our DFT code", "energy_above_hull_meV_per_atom": 61, "magnetic_order": "none"}, "run_times": {"this_property": ["Our DFT code, r²SCAN single point with Bader charges (28 atoms, 192 k-points): 63 s on 16 vCPUs (Intel Xeon)."]}}